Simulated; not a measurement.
{"formula": "MnSe2", "space_group": "P-3m1", "property": "electric field gradients and quadrupole couplings", "method": {"name": "r²SCAN+rVV10", "program": "dft", "known_error": "In our tests on 74 crystals, none a known magnet or with a U, 83 quadrupole couplings lay typically 10% from the measured ones, but small ones can be far off, and in four salts with nearly degenerate d orbitals Fe's Mössbauer splittings were mostly 1.6 to 3 times too large."}, "notes": ["The gradients are for atoms at rest. Vzz is the tensor's principal value of largest size. A coupling is the size of eQVzz/h, for the isotope's tabulated quadrupole moment Q (Stone, IAEA, INDC(NDS)-0833, 2021).", "The gradients are those of the magnetic state, whose order, uneven filling of the orbitals or slight distortion can give a site a gradient or an asymmetry that the structure's symmetry forbids. Where it makes a site's atoms differ, the largest is given. An NQR line leaves out the hyperfine field of that order, which would split it.", "The remaining notes are on the crystal's structure and ground state.", "Without a U, r²SCAN+rVV10 can turn an insulating sulfide or selenide with moments into a metal, as r²SCAN did GaV₄S₈ in our tests, though most such metals had no gap in HSE06 either.", "r²SCAN+rVV10 can give a metal moments that are too large, or that the real one lacks, and can choose the wrong order.", "r²SCAN's large moments on Mn made several metals' volumes over 5% too large in our tests."], "caution": "Some of these results are doubtful; see the notes after them.", "values": {"sites": {"Mn": {"Vzz_1e21_V_per_m2": 0.35, "asymmetry": 0.0, "Vzz_axis": "along c", "isotope": "55Mn", "quadrupole_coupling_size_MHz": 2.76, "highest_NQR_line_MHz": 0.827}, "Se": {"Vzz_1e21_V_per_m2": 1.24, "asymmetry": 0.0}}}, "structure": {"cell": {"a": 3.577, "c": 5.638}, "sites": [["Mn", "1a", 0, 0, 0], ["Se", "2d", "1/3", "2/3", 0.2456]], "relaxed_in": "r²SCAN+rVV10", "starting_structure": "a calculated one from the Open Quantum Materials Database"}, "ground_state": {"method": "r²SCAN+rVV10", "program": "dft", "energy_above_hull_meV_per_atom": 0, "magnetic_order": "ferromagnetic"}, "notes_on_the_results": {"notes": ["By Löwdin's projections, Mn's d orbitals hold 5.43 electrons, and dxy + dx²−y² − (dxz + dyz)/2 − dz² is +0.01, with z along the axis of Vzz. These counts move charge from anions to cations, so they compare only between sites with like neighbours, and to about 0.03 electron. A positive imbalance makes Vzz more positive, but uneven p orbitals, which aren't counted, often outweigh it.", "At Se, a coarser mesh of k-points may change the gradient by up to a quarter, or by 0.04 × 10²¹ V/m² where it is small."]}, "run_times": {"this_property": ["r²SCAN+rVV10 single point with electric field gradients, 2 runs (3 atoms, spin-polarised): 32 s (7,605 k-points) and 1.9 min (19,220 k-points) on 16 vCPUs (AMD EPYC).", "r²SCAN+rVV10 single point (3 atoms, 3,600 k-points, spin-polarised): 25 s on 16 vCPUs (AMD EPYC).", "Together these used 46 vCPU-minutes."]}}